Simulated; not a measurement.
{"formula": "K2ReCl4F2", "space_group": "I4/mmm", "property": "effective masses", "method": {"name": "r²SCAN+rVV10 without spin–orbit coupling or phonons, as the bare bands' conductivity masses, averaged over each edge's carriers at 300 K", "program": "The DFT code and BoltzTraP2 26.3.1"}, "notes": ["A carrier's mass is the harmonic mean over directions.", "The distance to the next band is the least at one k-point, among the states within 0.1 eV of the edge.", "The masses are averaged over magnetic domains.", "Spin–orbit coupling on its heavy atoms can change the masses markedly.", "The moments are held in their order, which a real crystal may have lost at 300 K. Another order, even of nearly the same energy, can halve or double a heavy mass.", "Values are capped at 50 mₑ. A heavier mass is only rough, and the interpolation's noise can make it far too light.", "The remaining notes are on the crystal's structure and ground state.", "Without a U, the gap in r²SCAN+rVV10 of a compound with moments on an open d shell can be several times too narrow.", "The magnetic orders were compared without spin–orbit coupling, which is strong on Re, and can change which is lowest.", "r²SCAN+rVV10 can choose the wrong magnetic order, or give one to a crystal that really has none."], "caution": "Some of these results are doubtful; see the notes after them.", "structure": {"cell": {"a": 6.816, "c": 8.786}, "sites": [["K", "4d", 0, 0.5, 0.25], ["Re", "2a", 0, 0, 0], ["Cl", "8h", 0.2452, 0.2452, 0], ["F", "4e", 0, 0, 0.2217]], "relaxed_in": "r²SCAN+rVV10", "starting_structure": "a calculated one, made by putting other elements into a structure from the Materials Project or the Crystallography Open Database and relaxing it with the learned potential PET-OMat"}, "values": {"electron_mass_mₑ": 13, "electron_masses_by_direction_mₑ": {"in the ab plane": 9.0, "along c": "over 50"}, "electron_density_of_states_mass_mₑ": 13, "effective_density_of_conduction_states_at_300_K_per_cm3": 1.1e+21, "distance_to_the_next_conduction_band_of_its_spin_eV": 0.53, "hole_mass_mₑ": 3.5, "hole_masses_by_direction_mₑ": {"in the ab plane": 4.6, "along c": 2.4}, "hole_density_of_states_mass_mₑ": 4.5, "effective_density_of_valence_states_at_300_K_per_cm3": 2.4e+20, "distance_to_the_next_valence_band_of_its_spin_eV": 0.08}, "ground_state": {"method": "r²SCAN+rVV10", "program": "dft", "energy_above_hull_meV_per_atom": 36, "magnetic_order": "antiferromagnetic"}, "notes_on_the_results": {"notes": ["Electrons: 9.01 mₑ in the ab plane and 720 along c, with a harmonic mean of 13.4. Their density-of-states mass, with all bands and valleys, is 12.6 mₑ. At the edge's own wavevector, the next band of its spin lies 0.73 eV higher. Among the states within 0.1 eV of the edge, that vertical distance falls to about 0.53 eV.", "The gap of these bands, 1.58 eV, is well under HSE06's, 2.81, so their edges may be other states than the real ones, or have other shapes.", "The magnetic cell is twice as large as the crystal's primitive cell. That folds the bands, so the next band can be the same one, brought from another wavevector."], "on_the_method": {"known_error": "We have no test on magnets or on bands as narrow as its electrons' and holes', whose masses depend strongly on the functional, and whose real carriers often hop as small polarons."}}, "run_times": {"this_property": ["r²SCAN+rVV10 single point with band energies, 5 runs (18 atoms, 96 k-points, spin-polarised): from 17 s (bands at 32 k-points) to 1.8 min (bands at 320 k-points) on 16 vCPUs (Intel Xeon), summing to 4.5 min.", "BoltzTraP2, band interpolation and Boltzmann transport (18 atoms, 6 bands, 168 irreducible k-points): 3 s on 4 vCPUs (AMD EPYC).", "Together these used 71 vCPU-minutes."]}}